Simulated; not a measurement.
{"formula": "ZnAu2GeTe4", "space_group": "I-42m", "property": "band gap", "method": {"name": "HSE06, without phonons or spin–orbit coupling, but for the values that name the coupling", "program": "dft", "known_error": "In our tests HSE06 closed several narrow gaps, of up to 0.3 eV, and an optical one of 0.75 eV. A zero can also be false where the real crystal has a lower symmetry."}, "notes": ["The calculation keeps the crystal's symmetry, so it could miss a gap that needs orbitals or charges to order, or atoms to pair."], "values": {"band_gap_eV": 0.0, "band_gap_with_spin_orbit_eV": 0.0}, "structure": {"cell": {"a": 6.155, "c": 12.488}, "sites": [["Zn", "2a", 0, 0, 0], ["Au", "4d", 0, 0.5, 0.25], ["Ge", "2b", 0, 0, 0.5], ["Te", "8i", 0.2488, 0.2488, 0.3772]], "relaxed_in": "r²SCAN+rVV10", "starting_structure": "a calculated one from the Open Quantum Materials Database"}, "ground_state": {"method": "r²SCAN+rVV10", "program": "dft", "energy_above_hull_meV_per_atom": 99, "band_gap_eV": 0.0, "band_gap_with_spin_orbit_eV": 0.0, "magnetic_order": "none"}, "notes_on_the_results": {"notes": ["The valence and conduction bands overlap, by at least 0.07 eV.", "When HSE06 is made self-consistent with spin–orbit coupling, any gap is still under 0.05 eV."]}, "run_times": {"this_property": ["HSE06 single point with band energies (8 atoms, 75 k-points, bands at 4 k-points): 94 s on 16 vCPUs (AMD EPYC).", "HSE06+SOC single point with band energies (8 atoms, 75 k-points, bands at 2 k-points): 3.8 min on 32 vCPUs (AMD EPYC).", "Together these used 2.4 vCPU-hours."]}}